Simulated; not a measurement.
{"step": "Al(N(CH3)2)3Cl* → Al(N(CH3)2)3* + Cl*", "face": "Al₃Ta(110)", "about": "Part of a network of reactions for the thermal atomic layer deposition of Al3Ta on itself. The slab was cut from the crystal at rev-vdW-DF2's lattice (a = 3.846, c = 8.550 Å), and is 8.1 Å thick, with its lowest 57% of atoms held and Al outermost. In rev-vdW-DF2 it had the lowest surface energy of 23 endings of 9 low-index faces that aren't polar, each in its smallest cell, at chemical potentials midway between those of the film's equilibria with its two neighbouring solids. In rev-vdW-DF2's tests of this slab with Cl, CO and an adatom, a finer k-mesh than the energies' moved an energy of adsorption by up to 0.01 eV (0.7%), a wider cell (where the site was the same) by 0.01 eV (0.6%), and more held layers by 0.04 eV (2.3%), where the percentages are of those energies' mean size.", "method": "Plane-wave PAW DFT in our DFT code. rev-vdW-DF2 made the structures and vibrations, from starts that learned potentials proposed, and r²SCAN+rVV10, optB88-vdW and RPBE are single points on those structures. optB88-vdW is close kin to rev-vdW-DF2, so their agreement shows little, and RPBE has no dispersion, so it binds large fragments too weakly. A star marks what is adsorbed. Each fragment is alone in its cell on a clean face, where a film that grows is crowded and rough. Energies are electronic, with no zero-point energy unless they say so. The slab is Al88Ta24, with its lowest 64 atoms held, in a cell of 1.86 nm² by 27.5 Å, with a dipole correction. Its k-mesh is 2×2 shifted for structures and 3×3 shifted for energies, which are extrapolated from a Gaussian smearing of 0.2 eV. Each energy had a search for lower electronic states. rev-vdW-DF2's also tested for a magnet, and the other methods have spin only where it found one. Wavenumbers are with the slab held still, so by the reduced mass the stretch of a bond to one of its atoms is too low, by up to about half where that atom is much the lighter. Reactants and products are each at their lowest found, and apart, from runs that aren't among those timed here. For a metal complex that any cycle doses, a whole silane, H2, O2, O3 and N2O, that is only among the forms in which it lands from the gas. Atoms count as bonded within 1.22 times the sum of their covalent radii plus 0.1 Å, and hollows of different stacking aren't told apart.", "search": "The learned potential PET-MAD began 18 scans and 40 guesses with the bonds half made, and refined the lowest, which it also tried at 24 other places. Another learned potential climbed from 32 copies of the lowest tops. DFT tried 2 of the lowest paths, and a lower one may exist. Moves between sites and conformers are taken to be faster than the step. One calculator jumped between all these structures, which is the likely cause of any warning on its trajectory's energy.", "known_errors": ["Against 15 barriers of small molecules on Ru, Rh, Ir and NiAl, derived from measurements (three are those of functionals that match molecular beams, one of them RPBE), the mean absolute error was 0.41 eV (46% of the mean size) in rev-vdW-DF2, 0.50 (55%) in r²SCAN+rVV10, 0.35 (39%) in optB88-vdW and 0.16 (18%) in RPBE. On average rev-vdW-DF2 put the 7 from the gas 0.56 eV (77%) too low, the 5 splittings on the surface 0.29 eV (31%) too low and the 3 recombinations 0.28 eV (22%) too high. In rev-vdW-DF2, 29 differences between them of over 0.2 eV (0.87 on average) were 58% off, and 86% had the right sign. So rev-vdW-DF2 missed our pass mark (0.2 eV and 25%, with differences under 50% off and 85% right in sign). RPBE met it. Trends between faces are barely tested. No measured case had a halogen, a precursor or a large ligand, or was on Mo or a silicide.", "In all 26 whole reactions that were checked against tabulated enthalpies (of metal halides, carbonyls and RuO₄), all four methods put the way from the gaseous precursor to the film too far uphill, by a mean 1.6 to 1.9 eV a molecule (47% to 57% of the mean size). Their spread doesn't show this error, and how it's shared among the steps is unknown.", "A random 162 steps were searched again on PET-MAD alone, about three times as hard and from another seed. In rev-vdW-DF2 its top was over 0.1 eV lower (about 14% of a typical barrier) in 24, and that much higher in 11. Only 10 of the lower ones were converged saddles that lead to the products, and those were at most 0.5 eV lower.", "As a test of the program alone, VASP made r²SCAN+rVV10 single points on the same structures for 1099 steps of smaller fragments without spin. Its barriers differed from our DFT code's by a mean 0.004 eV (0.6% of their mean size), and by at most 0.03."], "outcome": "The top is a saddle that was converged on DFT's forces, with a negative curvature along its mode. DFT relaxations from its two sides gave the structures before and after it. Those could stop at 0.05 eV/Å, so either may be a shelf and no true minimum.", "top_above_the_reactants_eV": {"rev-vdW-DF2": 0.74, "r²SCAN+rVV10": 0.78, "optB88-vdW": 0.74, "RPBE": 0.5, "range": "0.28 eV, 41% of their mean size (0.04 eV without RPBE)"}, "reaction_energy_eV": {"rev-vdW-DF2": -0.28, "r²SCAN+rVV10": -0.29, "optB88-vdW": -0.22, "RPBE": -0.52, "range": "0.30 eV, 92% of their mean size (0.07 eV without RPBE)", "signs": "agree"}, "rates": {"about": "By transition-state theory, at kT/h over the highest in free energy of the top and the two sides, with no tunnelling, diffusion or count of equivalent paths. Where two fragments meet, a constant is per site, and is to be multiplied by both coverages. The adsorbate's atoms vibrate harmonically on a rigid slab, with imaginary modes and those under 50 cm⁻¹ raised to that, which understates the entropy of what is loosely bound.", "°C": [200, 300, 400], "forward": {"rev-vdW-DF2_zero_point_change_to_the_top_eV": -0.05, "rev-vdW-DF2_prefactor_over_the_top_at_300_°C_per_s": "4.5e+13", "log10_rate_constant_per_s": {"rev-vdW-DF2": [6.3, 7.6, 8.5], "r²SCAN+rVV10": [5.8, 7.2, 8.2], "optB88-vdW": [6.2, 7.6, 8.5], "RPBE": [8.8, 9.7, 10.4], "range": [3.0, 2.5, 2.2], "range_without_RPBE": [0.5, 0.4, 0.3]}}, "backward": {"rev-vdW-DF2_zero_point_change_to_the_top_eV": 0.02, "rev-vdW-DF2_prefactor_over_the_top_at_300_°C_per_s": "5.7e+12", "log10_rate_constant_per_s": {"rev-vdW-DF2": [1.7, 3.6, 5.0], "r²SCAN+rVV10": [1.1, 3.1, 4.6], "optB88-vdW": [2.3, 4.2, 5.4], "RPBE": [1.7, 3.6, 5.0], "range": [1.2, 1.1, 0.8], "range_without_RPBE": [1.2, 1.1, 0.8]}}}, "in_rev-vdW-DF2": {"apart": {"Al(N(CH3)2)3Cl*": "Al to 1 Al; N to 1 Al (×3)", "Al(N(CH3)2)3*": "Al to 3 Al and 1 Ta; N to 1 Al (×2)", "Cl*": "Cl to 2 Al"}, "along_the_path": {"before": {"eV_against_the_top_on_the_structures_mesh": -0.55, "parting_Al1–Cl29_Å": 2.17, "bonded": "N to 1 Al (×2)"}, "top": {"eV_against_the_top_on_the_structures_mesh": 0.0, "parting_Al1–Cl29_Å": 2.79, "bonded": "Al to 2 Al; N to 1 Al (×2); Cl to 1 Al"}, "after": {"eV_against_the_top_on_the_structures_mesh": -0.61, "parting_Al1–Cl29_Å": 4.08, "bonded": "Al to 2 Al and 1 Ta; N to 1 Al (×2); Cl to 2 Al"}}, "at_the_top": {"bonds_to_the_slab_Å": {"Al1–Al(s)": [3.02, 3.09], "N15–Al(s)": [2.07], "N24–Al(s)": [2.01], "Cl29–Al(s)": [2.28]}, "own_bonds_Å": {"Al1–N6": 1.83, "C2–N6": 1.45, "N6–C7": 1.46, "Al1–N15": 1.94, "C11–N15": 1.49, "N15–C16": 1.48, "Al1–N24": 1.97, "C20–N24": 1.49, "N24–C25": 1.48, "Al1–Cl29": 2.79}, "bader_charge_e": -1.26, "bader_charges_e": {"Al1": 2.21, "C2": 0.36, "N6": -1.37, "C7": 0.35, "C11": 0.28, "N15": -1.51, "C16": 0.27, "C20": 0.28, "N24": -1.5, "C25": 0.27, "Cl29": -0.86}, "work_function_eV": {"clean": 4.01, "with_it": 3.72}, "largest_move_of_a_slab_atom_Å": 0.19, "wavenumbers_cm-1": "75i 48 56 64 73 87 115 127 142 145 162 181 191 204 207 214 223 240 248 255 266 277 289 324 352 356 379 400 445 487 529 552 613 873 880 965 1001 1007 1053 1059 1066 1075 1077 1085 1122 1128 1132 1142 1191 1197 1245 1369 1382 1392 1396 1402 1407 1412 1419 1419 1424 1431 1433 1438 1450 1452 1456 1458 1468 2820 2848 2854 2856 2873 2884 2907 2911 2938 2956 2962 2966 2986 2988 3000 3030 3037 3053", "structure_Å": "Al1 0.00 0.00 2.54; C2 0.54 -0.33 5.36; H3 0.30 -1.38 5.15; H4 1.63 -0.26 5.56; H5 0.02 -0.06 6.30; N6 0.10 0.54 4.28; C7 0.33 1.93 4.64; H8 1.38 2.12 4.91; H9 0.08 2.61 3.82; H10 -0.30 2.22 5.52; C11 -0.43 -2.92 2.79; H12 0.00 -3.91 2.53; H13 -0.52 -2.84 3.88; H14 -1.42 -2.88 2.33; N15 0.45 -1.86 2.23; C16 1.84 -2.15 2.68; H17 2.56 -1.46 2.23; H18 2.11 -3.19 2.39; H19 1.92 -2.09 3.77; C20 -2.84 -0.61 2.92; H21 -2.83 -1.64 2.56; H22 -2.59 -0.58 3.99; H23 -3.87 -0.24 2.79; N24 -1.91 0.25 2.14; C25 -2.23 1.65 2.52; H26 -2.12 1.77 3.61; H27 -3.28 1.89 2.26; H28 -1.57 2.36 2.00; Cl29 2.51 1.19 2.39; Al(s) 0.25 -1.85 0.17; Al(s) -1.97 -0.09 0.16; Al(s) 2.79 1.48 0.14"}}, "notes": ["Whatever has over nine atoms other than H is in a wider cell than the rest. Each energy is taken against its own cell's clean slab."], "run_times": ["a search for a fragment's poses with the learned potential PET-MAD (141 atoms): 1,341 s on 16 vCPUs (Intel Xeon).", "a search for a step's saddles with the learned potential PET-MAD (141 atoms): 1,587 s on 16 vCPUs (AMD EPYC).", "rev-vdW-DF2 search for a saddle and its ends in our DFT code, with the learned potential PET-MAD choosing the steps (141 atoms): 1,442 s on 16 vCPUs (Intel Xeon).", "rev-vdW-DF2 relaxation of a slab in our DFT code (112 atoms): 74 s on 16 vCPUs (AMD EPYC).", "rev-vdW-DF2 single point on a slab in our DFT code, with a search for lower electronic states, 2 runs (112 atoms): 42 to 577 s each on 16 vCPUs (AMD EPYC).", "r²SCAN+rVV10 single point on a slab in our DFT code, with a search for lower electronic states, 2 runs (112 to 141 atoms): 236 to 257 s each on 16 vCPUs (AMD EPYC).", "optB88-vdW single point on a slab in our DFT code, with a search for lower electronic states, 2 runs (112 to 141 atoms): 97 to 103 s each on 16 vCPUs (AMD EPYC).", "RPBE single point on a slab in our DFT code, with a search for lower electronic states, 2 runs (112 to 141 atoms): 82 to 89 s each on 16 vCPUs (AMD EPYC, Intel Xeon).", "searches for saddles and their ends with a learned potential, and not DFT (141 atoms): 23 s on one shared H100.", "a run of our DFT code that needed more memory (141 atoms): 252 s on 16 vCPUs (AMD EPYC).", "rev-vdW-DF2 single point on a slab in our DFT code, with a search for lower electronic states (141 atoms): 165 s on 32 vCPUs (AMD EPYC).", "rev-vdW-DF2 force constants of an adsorbate by finite differences in our DFT code, 5 runs (141 atoms): 1,006 to 3,307 s each on 16 vCPUs (AMD EPYC, Intel Xeon)."]}